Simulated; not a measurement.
{"fragment": "Al(CH3)2", "formula": "AlC2H6", "covered_by": "N*, 16 in the cell, or 10.9 a nm²", "face": "θ-CuAl₂(001)", "about": "Part of a network of reactions for the thermal atomic layer deposition of CuAl2 on itself. The slab was cut from the crystal at rev-vdW-DF2's lattice (a = 6.044, c = 4.870 Å), and is 7.1 Å thick, with its lowest 55% of atoms held and Al outermost. In rev-vdW-DF2 it had the lowest surface energy of 29 endings of 9 low-index faces that aren't polar, each in its smallest cell, at chemical potentials midway between those of the film's equilibria with its two neighbouring solids. In rev-vdW-DF2's tests of this slab with Cl, CO and an adatom, a finer k-mesh than the energies' moved an energy of adsorption by up to 0.07 eV (5.8%), a wider cell (where the site was the same) by 0.02 eV (1.8%), and more held layers by 0.10 eV (8.0%), where the percentages are of those energies' mean size. The film is taken to be this form of the crystal, though it may grow in another, or be amorphous.", "method": "Plane-wave PAW DFT in our DFT code. rev-vdW-DF2 made the structures and vibrations, from starts that learned potentials proposed, and r²SCAN+rVV10, optB88-vdW and RPBE are single points on those structures. optB88-vdW is close kin to rev-vdW-DF2, so their agreement shows little. RPBE has no dispersion, so it binds large fragments too weakly, to the slab and to each other. A star marks what is adsorbed. Energies are electronic, with no zero-point energy unless they say so. PET-MAD ran with D3 dispersion. The slab is Al64Cu24, with its lowest 48 atoms held, in a cell of 1.46 nm² by 25 Å, with a dipole correction. Its k-mesh is 3×3 for structures and 3×3 for energies, which are extrapolated from a Gaussian smearing of 0.2 eV. Each energy had a search for lower electronic states. rev-vdW-DF2's also tested for a magnet, and the other methods have spin only where it found one. In a bond or a structure the slab's atoms are marked (s) and the layer's (l), and z is from the slab's highest atom under the layer alone. Atoms count as bonded within 1.22 times the sum of their covalent radii plus 0.1 Å, and hollows of different stacking aren't told apart. Wavenumbers are with the slab held still, so by the reduced mass the stretch of a bond to one of its atoms is too low, by up to about half where that atom is much the lighter. The layer is held still too, so the stretch of a heavy atom's bond to one of its light atoms can be several times too low. The layer's copies are spectators, and whatever the equation names is added to them. Every structure has that same count, which stay whole on the slab but are arranged anew, and its energy is taken against the layer alone, as its own search arranged it, which needn't be the lowest way. What is added can squeeze the spectators into the rest of a small cell, which can cost more than on a wide face at this coverage. Only a metal atom that is added, bare or in a complex, may bond to spectators, and not if one of its ligands is their like. Any other bond to one counts as another species, and so as another step. Whether such a layer would form, or last at a process's temperature, isn't tested here.", "the_layer_alone_in_rev-vdW-DF2": {"copies_by_their_bonds": {"N to 3 Al and 1 Cu": 8, "N to 3 Al": 8}, "it_rebuilds_the_face": "It moves atoms of the slab by up to about 1.4 Å."}, "known_errors": ["Against 9 binding energies of H, O and small molecules on Ru, Rh and Ir, derived from measurements, the mean absolute error was 0.33 eV (29% of the mean size) in rev-vdW-DF2, 0.49 (43%) in r²SCAN+rVV10, 0.33 (29%) in optB88-vdW and 0.29 (25%) in RPBE. In rev-vdW-DF2, all of them were too strong. RPBE's error is mostly that of NH₃ and two alkanes, which it binds too weakly or not at all. In rev-vdW-DF2, 7 differences between them of over 0.2 eV (0.61 on average) were 25% off, and 100% had the right sign. So rev-vdW-DF2 missed our pass mark (0.2 eV and 25%, with differences under 50% off and 85% right in sign). Trends between faces are barely tested. No measured case had a halogen, a precursor or a large ligand, or was on Mo or a compound.", "In all 26 whole reactions that were checked against tabulated enthalpies (of metal halides, carbonyls and RuO₄), all four methods put the way from the gaseous precursor to the film too far uphill, by a mean 1.6 to 1.9 eV a molecule (47% to 57% of the mean size). Their spread doesn't show this error, and how it's shared among the steps is unknown.", "That check is of clean faces. Among spectators only two values were checked, water's binding among O on Ru and CO's barrier to burning among O on Rh (with 0.44 of a layer, against the measured 0.5), and the mean absolute error was 0.18 eV (20% of the mean size) in rev-vdW-DF2, 0.33 (37%) in r²SCAN+rVV10, 0.18 (21%) in optB88-vdW and 0.27 (30%) in RPBE. These are too few for a pass.", "A lower arrangement may exist. A fragment that is no step's reactant has seldom had such a start.", "Of 161 random states and tops on covered faces, a search twice as long from another seed found one lower by over 0.1 eV for 29 (18%), by 1.12 eV at most, and only a higher one for 25. It found one for 1 of the 2 that had none.", "In 14 random cases with no spin in the narrower cells, VASP's r²SCAN+rVV10 gave the saddles' heights over their two ends within 0.008 eV of this program's on average (1.0% of their mean size), and 0.04 eV at worst."], "search": "The learned potential PET-MAD relaxed 56 starts, and then 32 changes to the lowest. Some were set aside, as two spectators came within bonding distance (38 starts); it bonded to a spectator (5 starts); one of the slab's atoms left its site (3 starts). Another learned potential relaxed the lowest again. DFT relaxed 4 of the proposed structures.", "reaction": "Al(solid) + 2 CH4(g) → Al(CH3)2* + H2(g)", "its_energy_eV": {"covered": {"rev-vdW-DF2": 0.27, "r²SCAN+rVV10": 0.21, "optB88-vdW": 0.11, "RPBE": 1.01, "range": "0.90 eV, 225% of their mean size (0.16 eV without RPBE)", "signs": "agree"}, "clean": {"rev-vdW-DF2": 0.77, "r²SCAN+rVV10": 0.75, "optB88-vdW": 0.66, "RPBE": 1.39}}, "rise_from_the_clean_face_eV": {"rev-vdW-DF2": -0.5, "r²SCAN+rVV10": -0.54, "optB88-vdW": -0.55, "RPBE": -0.38, "range": "0.17 eV, 35% of their mean size (0.05 eV without RPBE)", "signs": "agree"}, "in_rev-vdW-DF2": {"bonded": "Al to 3 Al; Al to a spectator's N (×2)", "bonded_on_the_clean_face": "Al to 4 Al and 1 Cu; C to 1 Al", "bonds_to_the_slab_Å": {"Al1–Al(s)": [2.65, 3.02, 3.12]}, "own_bonds_Å": {"Al1–C2": 1.97, "C2–H3": 1.1, "C2–H4": 1.1, "C2–H5": 1.1, "Al1–C6": 1.99, "C6–H7": 1.1, "C6–H8": 1.1, "C6–H9": 1.1}, "bader_charge_e": 0.81, "bader_charges_e": {"Al1": 2.32, "C2": -0.71, "H3": -0.01, "H4": -0.01, "H5": -0.02, "C6": -0.73, "H7": -0.0, "H8": -0.02, "H9": -0.01}, "work_function_eV": {"the_layer_alone": 3.91, "with_it": 4.04}, "wavenumbers_cm-1": "70 91 109 117 163 183 222 236 291 569 585 593 661 665 702 1175 1208 1388 1396 1403 1411 2903 2917 2968 2976 2978 3018", "to_the_nearest_spectators_Å": ["Al1–N(l) 1.98", "Al1–N(l) 2.07", "H9–N(l) 3.05"], "structure_Å": "Al1 0.00 0.00 1.60; C2 -0.24 -1.56 2.78; H3 0.55 -1.55 3.56; H4 -0.20 -2.53 2.28; H5 -1.20 -1.50 3.32; C6 -0.04 1.74 2.59; H7 -0.07 1.44 3.65; H8 0.83 2.40 2.48; H9 -0.93 2.37 2.41; Al(s) -1.45 1.99 -0.31; Al(s) 0.13 -1.17 -0.77; Al(s) 1.66 1.90 -0.07; N(l) 1.44 -0.08 0.25; N(l) -1.35 -0.08 0.04; N(l) -2.91 2.98 0.18"}, "notes_on_the_results": {"doubts": ["Al(CH3)2*, with the layer, moves an atom of the slab by about 1.46 Å, so it doesn't simply lie on the face as that was cut."]}, "run_times": ["a search for a fragment's layers with the learned potential PET-MAD (112 atoms): 2,345 s on 16 vCPUs (AMD EPYC).", "anneals by molecular dynamics, and relaxations with a learned potential, and not DFT (104 atoms): 102 s on one shared H100.", "relaxations with a learned potential, and not DFT, 2 runs (104 to 113 atoms): 1 s each on one shared H100.", "rev-vdW-DF2 relaxation of a slab in our DFT code, 8 runs (104 to 113 atoms): 72 to 2,153 s each on 16 vCPUs (AMD EPYC, Intel Xeon).", "rev-vdW-DF2 single point on a slab in our DFT code, with a search for lower electronic states, 4 runs (104 to 113 atoms): 68 to 531 s each on 16 vCPUs (AMD EPYC, Intel Xeon).", "a search for a fragment's poses with the learned potential PET-MAD (97 atoms): 646 s on 16 vCPUs (AMD EPYC).", "a search for a fragment's poses among spectators with the learned potential PET-MAD (113 atoms): 548 s on 16 vCPUs (Intel Xeon).", "r²SCAN+rVV10 single point on a slab in our DFT code, with a search for lower electronic states, 2 runs (104 to 113 atoms): 188 to 248 s each on 16 vCPUs (AMD EPYC, Intel Xeon).", "optB88-vdW single point on a slab in our DFT code, with a search for lower electronic states, 2 runs (104 to 113 atoms): 48 to 97 s each on 16 vCPUs (AMD EPYC, Intel Xeon).", "RPBE single point on a slab in our DFT code, with a search for lower electronic states, 2 runs (104 to 113 atoms): 44 to 81 s each on 16 vCPUs (AMD EPYC, Intel Xeon).", "rev-vdW-DF2 force constants of an adsorbate by finite differences in our DFT code, 2 runs (113 atoms): 750 to 2,771 s each on 16 vCPUs (AMD EPYC, Intel Xeon)."]}